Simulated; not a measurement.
{"material": "amorphous Y₀.₉Si₀.₁O₁.₅₅ on GaSb", "family": "amorphous insulators on silicon, germanium and other cubic channels", "design": {"channel": "GaSb", "host": "Y", "guest": "Si", "share": 0.1, "nitrogen": 0}, "what": "one periodic stack of amorphous Y₀.₉Si₀.₁O₁.₅₅ and GaSb(001), with two interfaces", "formula": "Ga48Y54O105Sb40Si6", "method": "A stack is periodic, with two abrupt interfaces on GaSb(001), and has no native oxide, interlayer, hydrogen or fixed charge. Both of the channel's faces end in Ga. The insulator has just enough extra anions to take the electrons of the faces' cut bonds. The insulator was melted and quenched between the faces by the learned potential PET-MAD, with every mass set to 25 u, under restraints that keep the channel whole, its back bonds free of anions, the anions apart and the film unpolarised. Then r²SCAN relaxed it for up to about eight steps at one k-point, with the channel's inner planes held, and lined up the two sides by the potentials at their atoms. The insulator's edges are medians over 6 cells of the glass alone, which PET-MAD quenched and r²SCAN relaxed. They are from PBE0 with 1/ε∞ of exact exchange, in one snapshot of PET-MAD's zero-point and 300 K vibrations. The channel's edges are HSE06's at r²SCAN's lattice, with the valence edge raised as spin–orbit coupling raises r²SCAN's. The code is our DFT code, but for the channel's lattice and spin–orbit shift and the glass's ε∞, which are VASP's.", "check_against_measurements": {"summary": "This method failed its check, against internal photoemission from one group on 12 channels and photoemission from seven groups on silicon. Between channels, a change in the insulator's conduction edge over the channel's valence edge was 0.68 eV off (root mean square), where 0.5 was allowed and predicting no change gives 0.70. A change of insulator was 0.69 eV off for electrons, against 0.64, and 0.87 for holes, against 0.92. Without silica, both were about twice as far off as predicting no change. Against internal photoemission, the conduction edges of insulators other than silica lay 0.5 eV too low on silicon, on average, and 0.5 eV too high on germanium. Barriers for holes were 0.7 eV too high on average, and Al₂O₃'s and HfO₂'s on silicon 0.9 to 2.3 eV too high. Nine of the alloy channels weren't compared, SiGe among them. The channel's gap, which the barrier for electrons subtracts, is unchecked, as are the density, the permittivity and the bonds.", "properties": {}}, "caveats": ["The potential feels no long-range field, and it sets where the ions near the interface end up, and so the interface's dipole. Melting eight pairs again in r²SCAN moved their mean barriers by up to 0.7 eV, and the standard errors leave that out.", "A stack has a gap if r²SCAN gives it over 0.3 eV at its one k-point. The others are averaged in, and the mean is unsound if they are the majority.", "By our own rule, a cell is partly crystallised if its cations' strongest Bragg peak is over half a perfect crystal's. Glassy ones have 0.15 to 0.4 of it, and some lie between.", "The hybrid's gaps of these glasses can miss those of real films by about 2 eV either way. Silica's is 9.9 eV against a measured 8.9 (Afanas'ev and Stesmans, 2000)."], "this_stack": {"electron_barrier_ev": 2.657, "hole_barrier_ev": 2.85, "r2scan_gap_at_one_k_point_ev": 1.036}, "mean_of_all_stacks": {"electron_barrier_ev": 2.394, "hole_barrier_ev": 3.114, "percent_with_a_gap": 100.0}, "partly_crystallised": false, "strongest_bragg_peak_of_the_cations": 0.193, "mean_atom_of_the_channel_faces": {"bonds_to_insulator_anions": 2.0, "bonds_to_insulator_cations": 0.062, "bonds_along_the_face": 0.0, "share_with_under_four_bonds": 0.062}, "largest_force_left_ev_angstrom": 0.445, "quench_ps": 13.8, "structure_from_learned_potential": {"lattice_angstrom": [[12.272, 0.0, 0.0], [0.0, 12.272, 0.0], [0.0, 0.0, 34.544]], "sites_fractional": [["Ga", 0.9949, 0.0023, 0.4527], ["Ga", 0.2721, 0.295, 0.4489], ["Ga", 0.0281, 0.5894, 0.4441], ["Ga", 0.247, 0.7532, 0.432], ["Ga", 0.4491, 0.954, 0.4442], ["Ga", 0.7651, 0.2551, 0.4441], ["Ga", 0.4716, 0.4944, 0.4508], ["Ga", 0.7949, 0.7973, 0.4486], ["Sb", 0.1199, 0.3976, 0.4066], ["Sb", 0.3695, 0.1304, 0.4054], ["Sb", 0.1165, 0.8901, 0.3993], ["Sb", 0.3804, 0.621, 0.3965], ["Sb", 0.619, 0.3776, 0.4059], ["Sb", 0.8922, 0.1342, 0.4009], ["Sb", 0.6277, 0.8839, 0.402], ["Sb", 0.871, 0.6479, 0.3986], ["Ga", 0.0113, 0.2614, 0.3569], ["Ga", 0.2518, 0.0071, 0.3564], ["Ga", 0.0045, 0.7588, 0.3537], ["Ga", 0.248, 0.497, 0.3556], ["Ga", 0.5017, 0.2495, 0.3582], ["Ga", 0.7559, 0.0087, 0.3569], ["Ga", 0.5067, 0.753, 0.3557], ["Ga", 0.7435, 0.4972, 0.3577], ["Sb", 0.125, 0.125, 0.3109], ["Sb", 0.375, 0.375, 0.3109], ["Sb", 0.125, 0.625, 0.3109], ["Sb", 0.375, 0.875, 0.3109], ["Sb", 0.625, 0.125, 0.3109], ["Sb", 0.875, 0.375, 0.3109], ["Sb", 0.625, 0.625, 0.3109], ["Sb", 0.875, 0.875, 0.3109], ["Ga", 0.0, 0.0, 0.2664], ["Ga", 0.25, 0.25, 0.2664], ["Ga", 0.0, 0.5, 0.2664], ["Ga", 0.25, 0.75, 0.2664], ["Ga", 0.5, 0.0, 0.2664], ["Ga", 0.75, 0.25, 0.2664], ["Ga", 0.5, 0.5, 0.2664], ["Ga", 0.75, 0.75, 0.2664], ["Sb", 0.125, 0.375, 0.222], ["Sb", 0.375, 0.125, 0.222], ["Sb", 0.125, 0.875, 0.222], ["Sb", 0.375, 0.625, 0.222], ["Sb", 0.625, 0.375, 0.222], ["Sb", 0.875, 0.125, 0.222], ["Sb", 0.625, 0.875, 0.222], ["Sb", 0.875, 0.625, 0.222], ["Ga", 0.0, 0.25, 0.1776], ["Ga", 0.25, 0.0, 0.1776], ["Ga", 0.0, 0.75, 0.1776], ["Ga", 0.25, 0.5, 0.1776], ["Ga", 0.5, 0.25, 0.1776], ["Ga", 0.75, 0.0, 0.1776], ["Ga", 0.5, 0.75, 0.1776], ["Ga", 0.75, 0.5, 0.1776], ["Sb", 0.125, 0.125, 0.1332], ["Sb", 0.375, 0.375, 0.1332], ["Sb", 0.125, 0.625, 0.1332], ["Sb", 0.375, 0.875, 0.1332], ["Sb", 0.625, 0.125, 0.1332], ["Sb", 0.875, 0.375, 0.1332], ["Sb", 0.625, 0.625, 0.1332], ["Sb", 0.875, 0.875, 0.1332], ["Ga", 0.9921, 0.0081, 0.0918], ["Ga", 0.2527, 0.2457, 0.0873], ["Ga", 0.9996, 0.5029, 0.0873], ["Ga", 0.2477, 0.7513, 0.0899], ["Ga", 0.4981, 0.0027, 0.0862], ["Ga", 0.7486, 0.2496, 0.0897], ["Ga", 0.4958, 0.5075, 0.0892], ["Ga", 0.7478, 0.7472, 0.085], ["Sb", 0.128, 0.3729, 0.042], ["Sb", 0.3739, 0.1247, 0.0388], ["Sb", 0.1182, 0.8877, 0.051], ["Sb", 0.3601, 0.6189, 0.0453], ["Sb", 0.629, 0.3801, 0.0472], ["Sb", 0.8674, 0.1222, 0.0434], ["Sb", 0.621, 0.8807, 0.0373], ["Sb", 0.8746, 0.6178, 0.0386], ["Ga", 0.9957, 0.2467, 0.0003], ["Ga", 0.2422, 0.9873, 0.9987], ["Ga", 0.9794, 0.7875, 0.0055], ["Ga", 0.2645, 0.4126, 0.9845], ["Ga", 0.5053, 0.2647, 0.0011], ["Ga", 0.7742, 0.9856, 0.9912], ["Ga", 0.4469, 0.7819, 0.0043], ["Ga", 0.7423, 0.4826, 0.9918], ["Y", 0.1337, 0.183, 0.9175], ["O", 0.1081, 0.1861, 0.5546], ["Y", 0.426, 0.7735, 0.8007], ["Y", 0.4836, 0.5402, 0.9572], ["Y", 0.8566, 0.732, 0.5424], ["O", 0.3153, 0.3576, 0.7824], ["O", 0.2724, 0.3427, 0.6979], ["O", 0.4061, 0.8128, 0.7279], ["O", 0.9607, 0.4986, 0.5953], ["Y", 0.4237, 0.3682, 0.5342], ["O", 0.758, 0.8403, 0.6935], ["O", 0.2477, 0.7552, 0.7957], ["Y", 0.3677, 0.6831, 0.5923], ["Y", 0.0423, 0.6308, 0.6234], ["O", 0.4473, 0.0098, 0.5979], ["O", 0.6335, 0.5211, 0.8334], ["O", 0.6468, 0.5587, 0.6163], ["O", 0.1516, 0.1407, 0.6461], ["O", 0.542, 0.9189, 0.6549], ["Y", 0.2401, 0.717, 0.958], ["O", 0.5906, 0.9837, 0.7369], ["Y", 0.9464, 0.536, 0.7936], ["Y", 0.1072, 0.3033, 0.672], ["O", 0.0009, 0.6435, 0.7294], ["Y", 0.1314, 0.6208, 0.5246], ["Y", 0.538, 0.2953, 0.619], ["O", 0.3215, 0.1845, 0.8866], ["O", 0.9068, 0.1766, 0.7982], ["Y", 0.5845, 0.8129, 0.7118], ["Y", 0.8292, 0.1941, 0.6238], ["Y", 0.0437, 0.0706, 0.8204], ["O", 0.632, 0.8125, 0.9234], ["O", 0.3888, 0.6883, 0.862], ["O", 0.8616, 0.3893, 0.8291], ["O", 0.0835, 0.0578, 0.4907], ["O", 0.7799, 0.57, 0.5497], ["O", 0.9603, 0.0027, 0.6858], ["Y", 0.743, 0.4679, 0.876], ["O", 0.6451, 0.6484, 0.712], ["Y", 0.9179, 0.1212, 0.7302], ["Y", 0.6255, 0.936, 0.7992], ["Y", 0.6, 0.5674, 0.5572], ["Y", 0.8934, 0.4611, 0.5191], ["O", 0.5093, 0.9489, 0.4947], ["Y", 0.4542, 0.8188, 0.9013], ["O", 0.0262, 0.709, 0.5639], ["O", 0.4295, 0.9662, 0.7995], ["O", 0.74, 0.0302, 0.6307], ["Y", 0.7409, 0.7305, 0.9586], ["Y", 0.5684, 0.543, 0.6704], ["Y", 0.8878, 0.7886, 0.8208], ["O", 0.7845, 0.1748, 0.6959], ["O", 0.5247, 0.7417, 0.5612], ["O", 0.3239, 0.8619, 0.988], ["O", 0.0662, 0.6023, 0.8975], ["Y", 0.744, 0.3532, 0.7046], ["Y", 0.8293, 0.6654, 0.7041], ["Y", 0.6897, 0.2505, 0.527], ["O", 0.5535, 0.4712, 0.9065], ["O", 0.067, 0.1972, 0.7214], ["O", 0.2125, 0.028, 0.7432], ["Y", 0.1447, 0.0076, 0.6867], ["O", 0.8498, 0.3432, 0.7556], ["Y", 0.6677, 0.9573, 0.8905], ["O", 0.0398, 0.6842, 0.8086], ["O", 0.226, 0.8059, 0.9034], ["Y", 0.6936, 0.9776, 0.4939], ["O", 0.7771, 0.4059, 0.9484], ["Y", 0.2973, 0.7407, 0.6836], ["O", 0.1936, 0.3438, 0.6132], ["Y", 0.8638, 0.8886, 0.6487], ["O", 0.7111, 0.3164, 0.6379], ["Y", 0.2624, 0.3041, 0.8402], ["O", 0.4613, 0.4019, 0.657], ["Y", 0.6287, 0.5881, 0.7732], ["Si", 0.9445, 0.6553, 0.8924], ["Y", 0.457, 0.5268, 0.852], ["O", 0.6227, 0.0869, 0.8429], ["O", 0.1898, 0.3271, 0.9503], ["O", 0.5932, 0.4264, 0.7265], ["O", 0.075, 0.7758, 0.9651], ["O", 0.2289, 0.2283, 0.4934], ["O", 0.2685, 0.0656, 0.5386], ["O", 0.2136, 0.6173, 0.7233], ["O", 0.7062, 0.2686, 0.8806], ["O", 0.5152, 0.2273, 0.5113], ["O", 0.8125, 0.6404, 0.7742], ["Y", 0.3882, 0.9987, 0.7383], ["O", 0.8588, 0.6396, 0.9276], ["Y", 0.3026, 0.4701, 0.6405], ["O", 0.2717, 0.5408, 0.9541], ["O", 0.3544, 0.8323, 0.629], ["O", 0.1508, 0.8317, 0.6979], ["O", 0.3578, 0.8352, 0.4564], ["O", 0.1538, 0.6618, 0.4612], ["O", 0.1872, 0.1653, 0.8112], ["O", 0.9579, 0.2962, 0.638], ["Y", 0.4301, 0.0727, 0.8514], ["O", 0.0863, 0.4986, 0.6763], ["O", 0.343, 0.0078, 0.6703], ["O", 0.4348, 0.7115, 0.9544], ["O", 0.7046, 0.2562, 0.8048], ["Y", 0.2473, 0.166, 0.5973], ["O", 0.6469, 0.0537, 0.5493], ["O", 0.7298, 0.7893, 0.4972], ["O", 0.5974, 0.7711, 0.7755], ["O", 0.3484, 0.4125, 0.886], ["O", 0.0723, 0.4493, 0.5294], ["O", 0.2202, 0.6304, 0.625], ["O", 0.4024, 0.5037, 0.5815], ["O", 0.5832, 0.235, 0.9569], ["O", 0.3001, 0.6967, 0.5332], ["O", 0.4167, 0.6226, 0.6596], ["Y", 0.4517, 0.0841, 0.5373], ["O", 0.7979, 0.5018, 0.6776], ["Y", 0.1865, 0.6928, 0.85], ["O", 0.7672, 0.9062, 0.8379], ["O", 0.1637, 0.0284, 0.9561], ["Y", 0.2736, 0.5238, 0.7762], ["Y", 0.6415, 0.0666, 0.6842], ["Y", 0.0791, 0.9017, 0.9175], ["Si", 0.1673, 0.1298, 0.5164], ["Y", 0.2279, 0.2132, 0.752], ["O", 0.5065, 0.5668, 0.4969], ["O", 0.6432, 0.5922, 0.9788], ["Y", 0.4475, 0.312, 0.7143], ["O", 0.3984, 0.1709, 0.7451], ["O", 0.5436, 0.8551, 0.8485], ["O", 0.4041, 0.2392, 0.5802], ["O", 0.0598, 0.0456, 0.8809], ["O", 0.4133, 0.3729, 0.9763], ["O", 0.876, 0.9189, 0.4698], ["O", 0.7931, 0.3497, 0.4852], ["Y", 0.4458, 0.744, 0.5039], ["Si", 0.8351, 0.2912, 0.7985], ["O", 0.9586, 0.2198, 0.9514], ["O", 0.4856, 0.9969, 0.9022], ["O", 0.3693, 0.3961, 0.4708], ["O", 0.4441, 0.5869, 0.7889], ["O", 0.2257, 0.5215, 0.8378], ["Si", 0.6377, 0.2196, 0.8433], ["O", 0.5959, 0.3813, 0.5598], ["O", 0.8406, 0.3006, 0.5678], ["Y", 0.7979, 0.4631, 0.6139], ["O", 0.9565, 0.6102, 0.492], ["Si", 0.0952, 0.5538, 0.7186], ["O", 0.8764, 0.6025, 0.8556], ["Y", 0.6352, 0.922, 0.5934], ["Y", 0.0416, 0.3421, 0.5795], ["Y", 0.4563, 0.2937, 0.9114], ["O", 0.5103, 0.256, 0.8492], ["Y", 0.1758, 0.4586, 0.9032], ["O", 0.7199, 0.1405, 0.4758], ["Si", 0.4162, 0.9459, 0.6381], ["O", 0.9995, 0.9123, 0.7911], ["O", 0.5383, 0.2004, 0.6741], ["Y", 0.7608, 0.2303, 0.9397], ["O", 0.7876, 0.8383, 0.5867], ["O", 0.0937, 0.4726, 0.7565], ["Y", 0.1094, 0.7922, 0.7584], ["O", 0.9667, 0.7858, 0.8817], ["O", 0.8595, 0.8606, 0.9818], ["O", 0.749, 0.0451, 0.9432], ["O", 0.1173, 0.3151, 0.8752], ["O", 0.923, 0.7241, 0.6535]]}, "structure_after_r2scan": {"lattice_angstrom": [[12.272, 0.0, 0.0], [0.0, 12.272, 0.0], [0.0, 0.0, 34.544]], "sites_fractional": [["Ga", 0.9996, 0.0049, 0.4471], ["Ga", 0.276, 0.2869, 0.4449], ["Ga", 0.0258, 0.5828, 0.4444], ["Ga", 0.2449, 0.7476, 0.4332], ["Ga", 0.4546, 0.9407, 0.4455], ["Ga", 0.7602, 0.2443, 0.4385], ["Ga", 0.4745, 0.4942, 0.4465], ["Ga", 0.8068, 0.7939, 0.4472], ["Sb", 0.1204, 0.3934, 0.4062], ["Sb", 0.3742, 0.1211, 0.4058], ["Sb", 0.1203, 0.8854, 0.3983], ["Sb", 0.3771, 0.6209, 0.3949], ["Sb", 0.618, 0.3746, 0.4032], ["Sb", 0.8931, 0.1322, 0.3969], ["Sb", 0.6295, 0.876, 0.4021], ["Sb", 0.8747, 0.6446, 0.3974], ["Ga", 0.0124, 0.2628, 0.3554], ["Ga", 0.2531, 0.0066, 0.3561], ["Ga", 0.0051, 0.7583, 0.353], ["Ga", 0.246, 0.4956, 0.3549], ["Ga", 0.499, 0.2463, 0.3574], ["Ga", 0.7529, 0.0056, 0.3567], ["Ga", 0.5061, 0.7521, 0.3553], ["Ga", 0.7434, 0.4963, 0.3571], ["Sb", 0.125, 0.125, 0.3109], ["Sb", 0.375, 0.375, 0.3109], ["Sb", 0.125, 0.625, 0.3109], ["Sb", 0.375, 0.875, 0.3109], ["Sb", 0.625, 0.125, 0.3109], ["Sb", 0.875, 0.375, 0.3109], ["Sb", 0.625, 0.625, 0.3109], ["Sb", 0.875, 0.875, 0.3109], ["Ga", 0.0, 0.0, 0.2664], ["Ga", 0.25, 0.25, 0.2664], ["Ga", 0.0, 0.5, 0.2664], ["Ga", 0.25, 0.75, 0.2664], ["Ga", 0.5, 0.0, 0.2664], ["Ga", 0.75, 0.25, 0.2664], ["Ga", 0.5, 0.5, 0.2664], ["Ga", 0.75, 0.75, 0.2664], ["Sb", 0.125, 0.375, 0.222], ["Sb", 0.375, 0.125, 0.222], ["Sb", 0.125, 0.875, 0.222], ["Sb", 0.375, 0.625, 0.222], ["Sb", 0.625, 0.375, 0.222], ["Sb", 0.875, 0.125, 0.222], ["Sb", 0.625, 0.875, 0.222], ["Sb", 0.875, 0.625, 0.222], ["Ga", 0.0, 0.25, 0.1776], ["Ga", 0.25, 0.0, 0.1776], ["Ga", 0.0, 0.75, 0.1776], ["Ga", 0.25, 0.5, 0.1776], ["Ga", 0.5, 0.25, 0.1776], ["Ga", 0.75, 0.0, 0.1776], ["Ga", 0.5, 0.75, 0.1776], ["Ga", 0.75, 0.5, 0.1776], ["Sb", 0.125, 0.125, 0.1332], ["Sb", 0.375, 0.375, 0.1332], ["Sb", 0.125, 0.625, 0.1332], ["Sb", 0.375, 0.875, 0.1332], ["Sb", 0.625, 0.125, 0.1332], ["Sb", 0.875, 0.375, 0.1332], ["Sb", 0.625, 0.625, 0.1332], ["Sb", 0.875, 0.875, 0.1332], ["Ga", 0.9943, 0.0068, 0.0911], ["Ga", 0.2536, 0.2426, 0.0863], ["Ga", 0.0056, 0.4971, 0.0874], ["Ga", 0.25, 0.7481, 0.0902], ["Ga", 0.502, 0.9992, 0.0852], ["Ga", 0.7509, 0.2454, 0.0896], ["Ga", 0.4942, 0.5072, 0.09], ["Ga", 0.7473, 0.7464, 0.0852], ["Sb", 0.1301, 0.3694, 0.0393], ["Sb", 0.3713, 0.1146, 0.0378], ["Sb", 0.1206, 0.8817, 0.0511], ["Sb", 0.3532, 0.6087, 0.045], ["Sb", 0.6211, 0.3725, 0.0497], ["Sb", 0.8654, 0.1148, 0.0415], ["Sb", 0.6233, 0.8714, 0.0354], ["Sb", 0.8751, 0.612, 0.0416], ["Ga", 0.9908, 0.2431, 0.9988], ["Ga", 0.2444, 0.9692, 0.9967], ["Ga", 0.9887, 0.7716, 0.0069], ["Ga", 0.2626, 0.4018, 0.9793], ["Ga", 0.5048, 0.2538, 0.0017], ["Ga", 0.7849, 0.9658, 0.9895], ["Ga", 0.4463, 0.7681, 0.005], ["Ga", 0.7467, 0.4687, 0.9987], ["Y", 0.1312, 0.1586, 0.9189], ["O", 0.112, 0.1767, 0.5505], ["Y", 0.4281, 0.7591, 0.8047], ["Y", 0.4951, 0.5218, 0.9598], ["Y", 0.8517, 0.7089, 0.5442], ["O", 0.3148, 0.3293, 0.7819], ["O", 0.2512, 0.3077, 0.6992], ["O", 0.4059, 0.7893, 0.7276], ["O", 0.9538, 0.4734, 0.5974], ["Y", 0.413, 0.3383, 0.5254], ["O", 0.7608, 0.8149, 0.6966], ["O", 0.2493, 0.771, 0.7991], ["Y", 0.3659, 0.6413, 0.5936], ["Y", 0.0348, 0.605, 0.6236], ["O", 0.4497, 0.9764, 0.5956], ["O", 0.6272, 0.5075, 0.8327], ["O", 0.619, 0.491, 0.6132], ["O", 0.1502, 0.1067, 0.6404], ["O", 0.5465, 0.8936, 0.6534], ["Y", 0.2464, 0.7013, 0.9525], ["O", 0.585, 0.9663, 0.7354], ["Y", 0.9367, 0.5152, 0.7872], ["Y", 0.0879, 0.2591, 0.668], ["O", 0.9896, 0.5947, 0.7241], ["Y", 0.1247, 0.6066, 0.5254], ["Y", 0.5274, 0.3246, 0.6082], ["O", 0.3324, 0.1442, 0.8883], ["O", 0.8989, 0.1758, 0.7945], ["Y", 0.5854, 0.7954, 0.7122], ["Y", 0.8172, 0.1628, 0.6062], ["Y", 0.0213, 0.0711, 0.8245], ["O", 0.6677, 0.7833, 0.9181], ["O", 0.4091, 0.6788, 0.8646], ["O", 0.8602, 0.3771, 0.8298], ["O", 0.0946, 0.0677, 0.4824], ["O", 0.7736, 0.5481, 0.5507], ["O", 0.9694, 0.9584, 0.684], ["Y", 0.7428, 0.4584, 0.8728], ["O", 0.6356, 0.6286, 0.7102], ["Y", 0.9228, 0.0589, 0.733], ["Y", 0.627, 0.9258, 0.7975], ["Y", 0.5911, 0.5431, 0.552], ["Y", 0.8852, 0.4421, 0.5166], ["O", 0.5179, 0.9317, 0.4959], ["Y", 0.4934, 0.7929, 0.9046], ["O", 0.019, 0.6878, 0.5661], ["O", 0.4361, 0.9555, 0.7998], ["O", 0.7433, 0.0092, 0.6319], ["Y", 0.7678, 0.701, 0.9559], ["Y", 0.5604, 0.5134, 0.6723], ["Y", 0.8761, 0.7631, 0.8135], ["O", 0.7827, 0.1396, 0.7097], ["O", 0.5182, 0.7104, 0.5617], ["O", 0.3274, 0.8467, 0.9843], ["O", 0.056, 0.57, 0.887], ["Y", 0.7211, 0.3135, 0.7066], ["Y", 0.8196, 0.633, 0.7025], ["Y", 0.684, 0.2345, 0.5199], ["O", 0.5445, 0.452, 0.9067], ["O", 0.061, 0.1526, 0.7176], ["O", 0.2062, 0.9853, 0.7411], ["Y", 0.1498, 0.9764, 0.6816], ["O", 0.8285, 0.3595, 0.7574], ["Y", 0.695, 0.9403, 0.8897], ["O", 0.0369, 0.6902, 0.8009], ["O", 0.2015, 0.7856, 0.9002], ["Y", 0.7025, 0.9669, 0.4928], ["O", 0.7894, 0.3767, 0.9612], ["Y", 0.2995, 0.7135, 0.6851], ["O", 0.1875, 0.3191, 0.614], ["Y", 0.8588, 0.8598, 0.6492], ["O", 0.6996, 0.2731, 0.6259], ["Y", 0.2793, 0.2474, 0.8386], ["O", 0.4401, 0.3754, 0.6592], ["Y", 0.6187, 0.566, 0.7718], ["Si", 0.9377, 0.6277, 0.8849], ["Y", 0.4492, 0.5112, 0.8522], ["O", 0.6396, 0.0713, 0.8454], ["O", 0.1975, 0.3087, 0.9455], ["O", 0.578, 0.414, 0.7294], ["O", 0.0804, 0.7464, 0.9663], ["O", 0.2434, 0.2343, 0.4939], ["O", 0.2726, 0.0576, 0.5335], ["O", 0.2183, 0.5648, 0.716], ["O", 0.707, 0.2606, 0.8819], ["O", 0.5085, 0.1986, 0.5047], ["O", 0.8062, 0.6274, 0.7704], ["Y", 0.3879, 0.9734, 0.739], ["O", 0.8495, 0.5896, 0.9176], ["Y", 0.2737, 0.4442, 0.6538], ["O", 0.2734, 0.5244, 0.9467], ["O", 0.3568, 0.7998, 0.6294], ["O", 0.1518, 0.8007, 0.6978], ["O", 0.3551, 0.8293, 0.4582], ["O", 0.1502, 0.6565, 0.4619], ["O", 0.173, 0.1339, 0.8077], ["O", 0.9452, 0.2543, 0.6297], ["Y", 0.4529, 0.0337, 0.8586], ["O", 0.0811, 0.4518, 0.6755], ["O", 0.3487, 0.9802, 0.6688], ["O", 0.445, 0.6922, 0.9561], ["O", 0.6969, 0.2491, 0.8058], ["Y", 0.2475, 0.1547, 0.5943], ["O", 0.6663, 0.0506, 0.5494], ["O", 0.7498, 0.7844, 0.4968], ["O", 0.5964, 0.7569, 0.7765], ["O", 0.3455, 0.379, 0.8779], ["O", 0.0649, 0.4362, 0.5281], ["O", 0.2114, 0.5934, 0.6224], ["O", 0.4178, 0.4693, 0.5738], ["O", 0.5823, 0.2217, 0.9574], ["O", 0.2936, 0.672, 0.5352], ["O", 0.4079, 0.591, 0.6586], ["Y", 0.453, 0.0647, 0.537], ["O", 0.7684, 0.4651, 0.6756], ["Y", 0.1692, 0.6867, 0.8466], ["O", 0.7736, 0.8915, 0.8335], ["O", 0.1601, 0.0041, 0.955], ["Y", 0.2708, 0.4938, 0.7765], ["Y", 0.6439, 0.0559, 0.6853], ["Y", 0.0611, 0.8794, 0.9196], ["Si", 0.1759, 0.1291, 0.5122], ["Y", 0.2139, 0.1859, 0.7495], ["O", 0.5092, 0.5693, 0.4913], ["O", 0.6575, 0.5763, 0.9765], ["Y", 0.4384, 0.2918, 0.717], ["O", 0.381, 0.144, 0.7407], ["O", 0.5468, 0.8574, 0.849], ["O", 0.4097, 0.2172, 0.5766], ["O", 0.044, 0.026, 0.8835], ["O", 0.4124, 0.36, 0.9754], ["O", 0.8798, 0.9234, 0.464], ["O", 0.7884, 0.3383, 0.4794], ["Y", 0.4361, 0.7312, 0.5065], ["Si", 0.8255, 0.287, 0.797], ["O", 0.9682, 0.2037, 0.9499], ["O", 0.5196, 0.9689, 0.9103], ["O", 0.3746, 0.3906, 0.4639], ["O", 0.437, 0.5723, 0.7891], ["O", 0.2347, 0.5248, 0.8368], ["Si", 0.6402, 0.2049, 0.8455], ["O", 0.5889, 0.3631, 0.5461], ["O", 0.8416, 0.2883, 0.5582], ["Y", 0.7902, 0.4295, 0.6132], ["O", 0.9511, 0.5986, 0.4917], ["Si", 0.0917, 0.5135, 0.7172], ["O", 0.8698, 0.5926, 0.8456], ["Y", 0.6381, 0.9127, 0.5936], ["Y", 0.0393, 0.3263, 0.577], ["Y", 0.453, 0.2764, 0.9122], ["O", 0.5102, 0.2273, 0.8513], ["Y", 0.1789, 0.433, 0.8947], ["O", 0.7155, 0.1258, 0.4691], ["Si", 0.4195, 0.9145, 0.6367], ["O", 0.9831, 0.932, 0.783], ["O", 0.5705, 0.2094, 0.6874], ["Y", 0.7601, 0.2156, 0.9415], ["O", 0.7827, 0.8192, 0.5873], ["O", 0.0932, 0.444, 0.7581], ["Y", 0.1215, 0.824, 0.7601], ["O", 0.9557, 0.7603, 0.8807], ["O", 0.8767, 0.8455, 0.9772], ["O", 0.7651, 0.03, 0.942], ["O", 0.1302, 0.2793, 0.8704], ["O", 0.9034, 0.6902, 0.6505]]}, "definitions": "The barrier for holes is the channel's valence edge less the insulator's, and that for electrons is the insulator's conduction edge less the channel's. By our own rule, the glass's valence edge passes over one filled level for every 20 anions, which in oxides usually puts it 0.2 to 0.7 eV under the highest, and with nitrogen can put it further. Its conduction edge passes over up to as many empty levels that are spread over fewer than ten atoms.", "run_times": ["r²SCAN and HSE06 on the channel's crystal in our DFT code (8 atoms): 64 s on 16 vCPUs (AMD EPYC).", "melt, quench and vibrations of the glass with PET-MAD, 6 runs (102 atoms): 940 to 2,115 s each on 4 vCPUs (AMD EPYC, Intel Xeon).", "r²SCAN relaxation of the glass in our DFT code, 6 runs (102 atoms): 167 to 469 s each on 16 vCPUs (AMD EPYC, Intel Xeon).", "levels of the glass in our DFT code, once with HSE06 and twice with dielectric-dependent PBE0, 6 runs (102 atoms): 212 to 444 s each on 16 vCPUs (AMD EPYC, Intel Xeon).", "melt and quench of the insulator on the channel with PET-MAD, 10 runs (253 atoms): 1,223 to 1,869 s each on 16 vCPUs (AMD EPYC).", "r²SCAN relaxation of the stack in our DFT code, 10 runs (253 atoms): 307 to 991 s each on 16 vCPUs (AMD EPYC, Intel Xeon)."]}